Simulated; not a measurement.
{"material": "amorphous Ga₀.₉Si₀.₁O₁.₅₅ on monolayer MoS₂", "family": "amorphous insulators on monolayer channels", "design": {"channel": "MoS2", "host": "Ga", "guest": "Si", "share": 0.1, "nitrogen": 0}, "what": "one periodic stack of amorphous Ga₀.₉Si₀.₁O₁.₅₅ and monolayer MoS₂, with two interfaces", "formula": "Ga48Mo12H8O86S24Si5", "method": "A stack is periodic, with one perfect trigonal prismatic sheet of 12 formula units between the two faces of a film of the insulator. The film was melted and quenched alone by the learned potential PET-MAD, with every mass set to 25 u, and four hydrogens on each face, which extra anions balance (two H₂O in an oxide). Restraints kept it within 21 Å, the anions apart, and each hydrogen on an anion near its face. That potential, with D3's dispersion, laid the sheet on the film and set the stack's height. Then r²SCAN+rVV10 relaxed its atoms for up to about eight steps at Γ, and r²SCAN at one other k-point lined up the sheet and the film's middle by the potentials at their atoms. The insulator's edges are medians over 6 cells of the glass alone, which PET-MAD quenched and r²SCAN relaxed. They are from PBE0 with 1/ε∞ of exact exchange, in one snapshot of PET-MAD's zero-point and 300 K vibrations. The sheet is cut from the 2H crystal, as r²SCAN+rVV10 relaxes that. Its edges are the free sheet's in HSE06, each moved as spin–orbit coupling moves r²SCAN's. The code is our DFT code, but for the crystal, the spin–orbit shifts and the glass's ε∞, which are VASP's.", "check_against_measurements": {"summary": "This method failed its check, against 20 barriers for holes by photoemission on MoS₂ and WS₂ of one or more layers. A change of insulator was 1.31 eV off (root mean square), where 0.5 was allowed and predicting no change gives 1.28. The values were 1.0 eV off, and the worst, one each of TiO₂ and ZnO, 2.5 eV. Three changes of channel on silica were 0.95 eV off, against 0.57. Six conduction edges by internal photoemission were from 0.4 eV too low to 1.4 eV too high. These figures are from before hydrogen was tethered to the anions in the melt. The channel's gap, which the barrier for electrons subtracts, is unchecked, as are the density, the permittivity and the bonds.", "properties": {}}, "caveats": ["The barriers rest on the dipoles of the film's faces, which the potential and the assumed amount of hydrogen set, and the standard errors leave that out. The potential feels no long-range field, and nothing keeps a film unpolarised. So a stack's barriers are for the film's middle, between faces whose own can differ by 2 eV. An insulator that is grown on a sheet may meet it quite differently, and its screening of the sheet's gap isn't included.", "A stack has a gap if r²SCAN gives it over 0.3 eV at its one k-point. The others are averaged in, and the mean is unsound if they are the majority.", "By our own rule, a cell is partly crystallised if its cations' strongest Bragg peak is over half a perfect crystal's. Glassy ones have 0.15 to 0.4 of it, and some lie between.", "The hybrid's gaps of these glasses can miss those of real films by about 2 eV either way. Silica's is 9.9 eV against a measured 8.9 (Afanas'ev and Stesmans, 2000).", "The quick quench leaves defects in some films, such as molecules of water, or silicon with under four anions."], "this_stack": {"electron_barrier_ev": 0.768, "hole_barrier_ev": 2.308, "r2scan_gap_at_one_k_point_ev": 2.123}, "mean_of_all_stacks": {"electron_barrier_ev": 0.382, "hole_barrier_ev": 2.694, "percent_with_a_gap": 100.0}, "partly_crystallised": false, "strongest_bragg_peak_of_the_cations": 0.226, "closest_pair_across_without_hydrogen": {"atoms": "S–O", "angstrom": 3.07}, "hydrogens_on_no_anion": 0, "oxygens_with_two_or_more_hydrogens": 2, "silicons_with_under_four_anions": 0, "quench_ps": 15.0, "structure_from_learned_potential": {"lattice_angstrom": [[11.0, 0.0, 0.0], [-5.5, 9.526, 0.0], [0.0, 0.0, 26.642]], "sites_fractional": [["Mo", 0.1645, 0.6421, 0.0484], ["S", 0.8334, 0.3116, 0.991], ["S", 0.8327, 0.311, 0.1075], ["Mo", 0.3329, 0.9773, 0.0494], ["S", 0.9981, 0.6444, 0.9912], ["S", 0.0001, 0.6436, 0.1079], ["Mo", 0.1654, 0.1439, 0.0497], ["S", 0.8336, 0.8117, 0.9914], ["S", 0.8316, 0.8114, 0.1083], ["Mo", 0.3329, 0.4778, 0.0488], ["S", 0.9994, 0.1441, 0.9911], ["S", 0.9988, 0.1447, 0.1079], ["Mo", 0.5012, 0.8108, 0.0483], ["S", 0.1655, 0.4762, 0.9905], ["S", 0.1669, 0.4784, 0.1072], ["Mo", 0.4998, 0.3112, 0.0492], ["S", 0.1647, 0.9756, 0.9922], ["S", 0.1671, 0.9779, 0.1085], ["Mo", 0.6662, 0.6446, 0.0493], ["S", 0.3319, 0.3098, 0.9909], ["S", 0.3333, 0.312, 0.1076], ["Mo", 0.8328, 0.9782, 0.0495], ["S", 0.5003, 0.6436, 0.9904], ["S", 0.4995, 0.645, 0.1072], ["Mo", 0.6666, 0.1445, 0.0491], ["S", 0.3329, 0.8109, 0.9908], ["S", 0.3328, 0.8079, 0.1053], ["Mo", 0.8331, 0.4777, 0.0494], ["S", 0.4994, 0.1442, 0.9908], ["S", 0.5001, 0.1446, 0.1075], ["Mo", 0.9987, 0.81, 0.0504], ["S", 0.6668, 0.4782, 0.991], ["S", 0.6664, 0.4785, 0.1076], ["Mo", 0.9996, 0.3109, 0.0493], ["S", 0.6681, 0.9794, 0.9905], ["S", 0.6653, 0.9777, 0.1074], ["Ga", 0.145, 0.533, 0.591], ["O", 0.5029, 0.964, 0.553], ["O", 0.7677, 0.0577, 0.4161], ["O", 0.147, 0.1711, 0.6766], ["O", 0.017, 0.7297, 0.5304], ["O", 0.2685, 0.5211, 0.4301], ["Si", 0.0355, 0.2188, 0.7956], ["O", 0.0478, 0.5374, 0.4683], ["O", 0.3504, 0.8871, 0.2035], ["Ga", 0.5898, 0.992, 0.3842], ["O", 0.9689, 0.4744, 0.573], ["O", 0.7556, 0.2127, 0.5453], ["O", 0.8508, 0.0009, 0.678], ["O", 0.163, 0.7567, 0.7037], ["Ga", 0.703, 0.5404, 0.4676], ["O", 0.5848, 0.4571, 0.7909], ["O", 0.1684, 0.029, 0.8876], ["Ga", 0.8933, 0.2428, 0.428], ["O", 0.0154, 0.6936, 0.8677], ["Ga", 0.3756, 0.2088, 0.5539], ["Ga", 0.0511, 0.9744, 0.4375], ["O", 0.1334, 0.1672, 0.4404], ["Ga", 0.771, 0.0575, 0.5525], ["Ga", 0.3807, 0.7784, 0.2618], ["Ga", 0.1945, 0.3285, 0.403], ["O", 0.5376, 0.8123, 0.4111], ["Ga", 0.2321, 0.3716, 0.6824], ["Ga", 0.4533, 0.8072, 0.5894], ["O", 0.2608, 0.7115, 0.613], ["O", 0.386, 0.1171, 0.2663], ["O", 0.4386, 0.7001, 0.3178], ["O", 0.9817, 0.2705, 0.4889], ["Ga", 0.8897, 0.4069, 0.7806], ["Si", 0.512, 0.399, 0.3778], ["O", 0.24, 0.8076, 0.2892], ["Ga", 0.0688, 0.8225, 0.6648], ["O", 0.2559, 0.0276, 0.3519], ["O", 0.2302, 0.5892, 0.2323], ["Ga", 0.966, 0.8673, 0.2824], ["O", 0.5564, 0.3757, 0.437], ["O", 0.091, 0.543, 0.7913], ["O", 0.3918, 0.821, 0.752], ["O", 0.1791, 0.8704, 0.7947], ["O", 0.8549, 0.63, 0.4248], ["O", 0.4375, 0.1712, 0.6152], ["Ga", 0.885, 0.0491, 0.3586], ["O", 0.2814, 0.0174, 0.5256], ["O", 0.6359, 0.9402, 0.8264], ["Ga", 0.367, 0.6796, 0.3809], ["Ga", 0.8182, 0.5187, 0.6887], ["O", 0.1454, 0.3314, 0.7535], ["O", 0.5409, 0.2417, 0.5251], ["Ga", 0.1523, 0.0699, 0.7369], ["O", 0.5127, 0.2718, 0.3475], ["Ga", 0.5356, 0.7992, 0.7827], ["O", 0.6316, 0.5565, 0.3642], ["Ga", 0.2459, 0.1853, 0.8497], ["Ga", 0.3138, 0.7336, 0.685], ["O", 0.4686, 0.4123, 0.5834], ["Ga", 0.6252, 0.2282, 0.5871], ["Ga", 0.701, 0.8439, 0.4433], ["O", 0.9878, 0.0593, 0.7744], ["O", 0.731, 0.9176, 0.5063], ["O", 0.9623, 0.1286, 0.5754], ["Si", 0.6896, 0.2123, 0.6989], ["O", 0.0717, 0.9403, 0.6134], ["Ga", 0.0989, 0.9133, 0.5461], ["O", 0.777, 0.7714, 0.2993], ["O", 0.7157, 0.9796, 0.3275], ["O", 0.4282, 0.6001, 0.7854], ["O", 0.6766, 0.5698, 0.6867], ["O", 0.9912, 0.7623, 0.3333], ["Ga", 0.3511, 0.9672, 0.7594], ["O", 0.7867, 0.4863, 0.5154], ["Ga", 0.6215, 0.5174, 0.6206], ["O", 0.6894, 0.9096, 0.5973], ["O", 0.4802, 0.0827, 0.8063], ["O", 0.8893, 0.5758, 0.7555], ["Ga", 0.3402, 0.4601, 0.5634], ["O", 0.0218, 0.043, 0.3174], ["Ga", 0.0704, 0.1743, 0.5128], ["Ga", 0.0751, 0.696, 0.7673], ["Si", 0.413, 0.1125, 0.3258], ["O", 0.2197, 0.5089, 0.5276], ["O", 0.0028, 0.8838, 0.7181], ["Ga", 0.8769, 0.5874, 0.5747], ["O", 0.7163, 0.2973, 0.8122], ["Ga", 0.4118, 0.2194, 0.6787], ["O", 0.0737, 0.9053, 0.2286], ["O", 0.0099, 0.2574, 0.3751], ["O", 0.4393, 0.289, 0.8671], ["O", 0.6774, 0.0804, 0.731], ["Ga", 0.68, 0.1111, 0.803], ["Ga", 0.2499, 0.946, 0.244], ["O", 0.7498, 0.669, 0.5816], ["Ga", 0.817, 0.6974, 0.3638], ["O", 0.2889, 0.1696, 0.7838], ["Ga", 0.1545, 0.8738, 0.8638], ["O", 0.6784, 0.147, 0.6428], ["O", 0.651, 0.6716, 0.4791], ["O", 0.5697, 0.2494, 0.7144], ["O", 0.3585, 0.3818, 0.3728], ["O", 0.2616, 0.5521, 0.7018], ["O", 0.8997, 0.2386, 0.7987], ["Ga", 0.5309, 0.2769, 0.8029], ["Ga", 0.2407, 0.5235, 0.7706], ["O", 0.2065, 0.4147, 0.6163], ["O", 0.7857, 0.3184, 0.4459], ["O", 0.4781, 0.6605, 0.5665], ["O", 0.7174, 0.414, 0.6189], ["Ga", 0.1805, 0.8306, 0.3561], ["O", 0.494, 0.0257, 0.3373], ["O", 0.9434, 0.6468, 0.6418], ["O", 0.504, 0.0483, 0.4435], ["Ga", 0.019, 0.6888, 0.4611], ["Ga", 0.0015, 0.0624, 0.6323], ["Ga", 0.676, 0.9746, 0.6612], ["O", 0.008, 0.9784, 0.5054], ["Ga", 0.6312, 0.8109, 0.2921], ["O", 0.5505, 0.8232, 0.235], ["Ga", 0.5964, 0.2341, 0.461], ["Ga", 0.8897, 0.3814, 0.5118], ["O", 0.253, 0.2702, 0.5353], ["O", 0.1236, 0.8603, 0.4303], ["O", 0.3354, 0.8778, 0.875], ["O", 0.2929, 0.036, 0.7044], ["O", 0.8391, 0.3577, 0.7078], ["Ga", 0.5515, 0.544, 0.7416], ["O", 0.4063, 0.3857, 0.6954], ["O", 0.3012, 0.7531, 0.4868], ["O", 0.8662, 0.887, 0.4026], ["O", 0.222, 0.7098, 0.3872], ["Ga", 0.8499, 0.9039, 0.7355], ["O", 0.669, 0.77, 0.7471], ["Ga", 0.6673, 0.7531, 0.5465], ["O", 0.1237, 0.2533, 0.847], ["O", 0.4914, 0.8416, 0.6591], ["Si", 0.2153, 0.5882, 0.4761], ["Ga", 0.3931, 0.9436, 0.4987], ["H", 0.1441, 0.5863, 0.242], ["H", 0.4431, 0.9612, 0.1946], ["H", 0.1156, 0.0695, 0.3308], ["H", 0.2295, 0.5821, 0.1959], ["H", 0.41, 0.9612, 0.857], ["H", 0.3654, 0.8741, 0.9091], ["H", 0.4753, 0.3892, 0.8648], ["H", 0.9301, 0.6801, 0.8829]]}, "structure_after_r2scan": {"lattice_angstrom": [[11.0, 0.0, 0.0], [-5.5, 9.526, 0.0], [0.0, 0.0, 26.642]], "sites_fractional": [["Mo", 0.1801, 0.5651, 0.0448], ["S", 0.847, 0.2319, 0.9862], ["S", 0.8464, 0.2313, 0.1036], ["Mo", 0.3464, 0.8982, 0.045], ["S", 0.0129, 0.5644, 0.9865], ["S", 0.0138, 0.5649, 0.1038], ["Mo", 0.1794, 0.0653, 0.0449], ["S", 0.8472, 0.7319, 0.9863], ["S", 0.8466, 0.732, 0.1035], ["Mo", 0.3469, 0.3985, 0.045], ["S", 0.0134, 0.0658, 0.9862], ["S", 0.0131, 0.0651, 0.1038], ["Mo", 0.5142, 0.7321, 0.0445], ["S", 0.18, 0.3981, 0.9863], ["S", 0.1803, 0.3988, 0.1036], ["Mo", 0.513, 0.2323, 0.0449], ["S", 0.1792, 0.8978, 0.9867], ["S", 0.1796, 0.8986, 0.1034], ["Mo", 0.6801, 0.565, 0.0448], ["S", 0.3457, 0.2316, 0.9865], ["S", 0.3463, 0.2316, 0.1037], ["Mo", 0.847, 0.8991, 0.0448], ["S", 0.5134, 0.5646, 0.9861], ["S", 0.5138, 0.5657, 0.1035], ["Mo", 0.6805, 0.0649, 0.0448], ["S", 0.3469, 0.7318, 0.9861], ["S", 0.3476, 0.7317, 0.1031], ["Mo", 0.8464, 0.3981, 0.0451], ["S", 0.5136, 0.0656, 0.9864], ["S", 0.5137, 0.0655, 0.1032], ["Mo", 0.0132, 0.7312, 0.0451], ["S", 0.68, 0.3984, 0.9862], ["S", 0.6797, 0.3985, 0.1035], ["Mo", 0.0132, 0.2316, 0.045], ["S", 0.6808, 0.899, 0.986], ["S", 0.6802, 0.8983, 0.1035], ["Ga", 0.1398, 0.5533, 0.5922], ["O", 0.4973, 0.9841, 0.5546], ["O", 0.7617, 0.0764, 0.4173], ["O", 0.1428, 0.1926, 0.6779], ["O", 0.0126, 0.7506, 0.532], ["O", 0.2619, 0.5399, 0.4315], ["Si", 0.0323, 0.2393, 0.7974], ["O", 0.0425, 0.5582, 0.4698], ["O", 0.3299, 0.8847, 0.2015], ["Ga", 0.5839, 0.0105, 0.3857], ["O", 0.9638, 0.4949, 0.5742], ["O", 0.7513, 0.2334, 0.5471], ["O", 0.8475, 0.0224, 0.679], ["O", 0.1588, 0.778, 0.7051], ["Ga", 0.6977, 0.5598, 0.4685], ["O", 0.5823, 0.4784, 0.7915], ["O", 0.172, 0.0475, 0.8907], ["Ga", 0.8871, 0.2613, 0.429], ["O", 0.0207, 0.7117, 0.8741], ["Ga", 0.3711, 0.2294, 0.5554], ["Ga", 0.0458, 0.9937, 0.4386], ["O", 0.1312, 0.1871, 0.4418], ["Ga", 0.7665, 0.078, 0.5536], ["Ga", 0.3704, 0.7892, 0.2622], ["Ga", 0.1893, 0.3479, 0.4046], ["O", 0.5322, 0.8307, 0.4122], ["Ga", 0.2279, 0.393, 0.6839], ["Ga", 0.448, 0.8272, 0.5907], ["O", 0.2559, 0.7317, 0.6145], ["O", 0.3815, 0.1298, 0.2659], ["O", 0.4333, 0.7159, 0.3188], ["O", 0.9763, 0.2897, 0.4897], ["Ga", 0.8867, 0.4283, 0.7819], ["Si", 0.507, 0.4179, 0.3783], ["O", 0.2375, 0.8262, 0.2904], ["Ga", 0.0641, 0.843, 0.6659], ["O", 0.2501, 0.0458, 0.3522], ["O", 0.242, 0.599, 0.2292], ["Ga", 0.9619, 0.8858, 0.2833], ["O", 0.5522, 0.3946, 0.4373], ["O", 0.0876, 0.5642, 0.7924], ["O", 0.3884, 0.8437, 0.7532], ["O", 0.1758, 0.8885, 0.7981], ["O", 0.8495, 0.6501, 0.4258], ["O", 0.4328, 0.1917, 0.6166], ["Ga", 0.8794, 0.0673, 0.3594], ["O", 0.2765, 0.038, 0.527], ["O", 0.6315, 0.9616, 0.8277], ["Ga", 0.3619, 0.6975, 0.3819], ["Ga", 0.8132, 0.5392, 0.6902], ["O", 0.1433, 0.3526, 0.7557], ["O", 0.5366, 0.2633, 0.5266], ["Ga", 0.1475, 0.0908, 0.738], ["O", 0.5039, 0.2907, 0.3469], ["Ga", 0.5322, 0.8213, 0.7836], ["O", 0.6275, 0.575, 0.3646], ["Ga", 0.2413, 0.2014, 0.8519], ["Ga", 0.3095, 0.7549, 0.6865], ["O", 0.4636, 0.4328, 0.5851], ["Ga", 0.6209, 0.2495, 0.5886], ["Ga", 0.6961, 0.8635, 0.4445], ["O", 0.9835, 0.0805, 0.7753], ["O", 0.7262, 0.9384, 0.5073], ["O", 0.958, 0.1495, 0.5764], ["Si", 0.6856, 0.233, 0.7002], ["O", 0.0673, 0.9617, 0.6147], ["Ga", 0.0941, 0.9342, 0.5473], ["O", 0.7726, 0.7916, 0.3004], ["O", 0.7092, 0.9972, 0.3288], ["O", 0.4253, 0.622, 0.7862], ["O", 0.6721, 0.5909, 0.6882], ["O", 0.9872, 0.7826, 0.3345], ["Ga", 0.3458, 0.9888, 0.7616], ["O", 0.7831, 0.5077, 0.5162], ["Ga", 0.6168, 0.5387, 0.622], ["O", 0.6857, 0.9299, 0.5984], ["O", 0.4782, 0.1051, 0.8073], ["O", 0.8862, 0.5971, 0.7568], ["Ga", 0.3349, 0.4802, 0.5649], ["O", 0.0156, 0.0616, 0.3178], ["Ga", 0.0655, 0.1943, 0.5138], ["Ga", 0.072, 0.7175, 0.7684], ["Si", 0.4068, 0.1297, 0.3258], ["O", 0.2139, 0.5284, 0.529], ["O", 0.9984, 0.9036, 0.7196], ["Ga", 0.872, 0.6079, 0.576], ["O", 0.7137, 0.3197, 0.8136], ["Ga", 0.4077, 0.2401, 0.6802], ["O", 0.0695, 0.9241, 0.2294], ["O", 0.0049, 0.2743, 0.3767], ["O", 0.436, 0.3102, 0.868], ["O", 0.6745, 0.1021, 0.7324], ["Ga", 0.678, 0.1334, 0.8042], ["Ga", 0.2447, 0.9587, 0.2432], ["O", 0.7454, 0.6895, 0.5829], ["Ga", 0.8125, 0.7172, 0.3647], ["O", 0.283, 0.1864, 0.7857], ["Ga", 0.1582, 0.8909, 0.8682], ["O", 0.6724, 0.1667, 0.6442], ["O", 0.6462, 0.6914, 0.4803], ["O", 0.5662, 0.2709, 0.7155], ["O", 0.3541, 0.4035, 0.3746], ["O", 0.2565, 0.573, 0.7034], ["O", 0.897, 0.2601, 0.7999], ["Ga", 0.5295, 0.2996, 0.8047], ["Ga", 0.2373, 0.5448, 0.7722], ["O", 0.202, 0.436, 0.618], ["O", 0.7797, 0.3365, 0.4474], ["O", 0.4732, 0.6807, 0.5678], ["O", 0.7123, 0.4349, 0.6202], ["Ga", 0.1759, 0.8489, 0.3568], ["O", 0.4897, 0.0459, 0.339], ["O", 0.9388, 0.6672, 0.6433], ["O", 0.498, 0.0673, 0.445], ["Ga", 0.0128, 0.7088, 0.4626], ["Ga", 0.9976, 0.0844, 0.6334], ["Ga", 0.6718, 0.9944, 0.6625], ["O", 0.0025, 0.9982, 0.5065], ["Ga", 0.6258, 0.8299, 0.2929], ["O", 0.5426, 0.839, 0.2358], ["Ga", 0.5906, 0.2531, 0.4624], ["Ga", 0.8847, 0.4012, 0.5129], ["O", 0.2473, 0.2899, 0.537], ["O", 0.1188, 0.8799, 0.4316], ["O", 0.3431, 0.9003, 0.8762], ["O", 0.2887, 0.0569, 0.7061], ["O", 0.835, 0.3787, 0.7092], ["Ga", 0.5464, 0.5643, 0.7427], ["O", 0.4018, 0.4065, 0.697], ["O", 0.2973, 0.7731, 0.4883], ["O", 0.8613, 0.9068, 0.4038], ["O", 0.2183, 0.7296, 0.3883], ["Ga", 0.8463, 0.9255, 0.7366], ["O", 0.665, 0.7933, 0.7475], ["Ga", 0.6628, 0.7739, 0.5477], ["O", 0.1187, 0.269, 0.849], ["O", 0.4877, 0.8599, 0.6606], ["Si", 0.2099, 0.6083, 0.4774], ["Ga", 0.3877, 0.9635, 0.5002], ["H", 0.1768, 0.6055, 0.2064], ["H", 0.4204, 0.9516, 0.1877], ["H", 0.1101, 0.0903, 0.3309], ["H", 0.2995, 0.5748, 0.2086], ["H", 0.4132, 0.9827, 0.8563], ["H", 0.3827, 0.9033, 0.9089], ["H", 0.4713, 0.4106, 0.8675], ["H", 0.9424, 0.6985, 0.8943]]}, "definitions": "The barrier for holes is the channel's valence edge less the insulator's, and that for electrons is the insulator's conduction edge less the channel's. By our own rule, the glass's valence edge passes over one filled level for every 20 anions, which in oxides usually puts it 0.2 to 0.7 eV under the highest, and with nitrogen can put it further. Its conduction edge passes over up to as many empty levels that are spread over fewer than ten atoms.", "run_times": ["r²SCAN and HSE06 on the channel in our DFT code, 2 runs (3 to 12 atoms): 8 to 30 s each on 16 vCPUs (AMD EPYC, Intel Xeon).", "melt, quench and vibrations of the glass with PET-MAD, 6 runs (125 atoms): 2,671 to 3,158 s each on 4 vCPUs (AMD EPYC).", "r²SCAN relaxation of the glass in our DFT code, 6 runs (125 atoms): 157 to 601 s each on 16 vCPUs (AMD EPYC, Intel Xeon).", "levels of the glass in our DFT code, once with HSE06 and twice with dielectric-dependent PBE0, 6 runs (125 atoms): 372 to 672 s each on 16 vCPUs (AMD EPYC).", "melt and quench of the film with PET-MAD, 16 runs (147 atoms): 2,360 to 4,564 s each on 4 vCPUs (AMD EPYC).", "relaxation of the sheet on the film with PET-MAD and D3, 16 runs (183 atoms): 611 to 953 s each on 4 vCPUs (AMD EPYC).", "r²SCAN+rVV10 relaxation of the stack in our DFT code, 16 runs (183 atoms): 59 to 314 s each on 16 vCPUs (AMD EPYC)."]}